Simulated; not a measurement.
{"material": "amorphous Fe₇₄Si₁₆Ta₁₀", "nominal_atomic_percent": {"Fe": 74.0, "Si": 16.0, "Ta": 10.0}, "how_its_cells_were_made": "The learned potential PET-OMat-S 1.0 cooled 4 melts of about 100 atoms (starting temperature 1900 to 2200 K) at 20 to 24 K/ps, with its pressure corrected to DFT's, to 45% of their starting temperature, and then to 300 K in a few ps. VASP, in r²SCAN at one k-point, with collinear spin from a ferromagnetic start, then relaxed each glass's atoms and volume at 0 K. So fast a quench leaves more disorder than a real glass has, and the composition may really crystallise or unmix.", "cell": "Number 3 of 4. One cell's values scatter about the glass's.", "atoms_in_the_cell": {"Fe": 74, "Si": 16, "Ta": 10}, "structure": {"method": "A learned potential's quench, relaxed in r²SCAN by VASP.", "cubic_cell_side_angstrom": 10.767, "positions_angstrom": {"Fe": [[8.64, 9.57, 3.72], [10.5, 4.89, 1.32], [5.63, 2.46, 8.37], [6.49, 10.67, 7.96], [2.01, 2.44, 4.64], [7.03, 0.91, 0.98], [7.44, 9.94, 10.08], [3.52, 7.52, 0.91], [4.26, 9.47, 4.94], [7.61, 1.69, 9.47], [7.83, 3.63, 7.86], [10.73, 2.51, 0.84], [0.97, 6.7, 8.28], [9.9, 4.95, 7.91], [3.79, 2.86, 6.52], [3.56, 1.34, 8.62], [0.95, 4.5, 6.15], [4.26, 1.15, 4.25], [5.8, 4.5, 6.68], [7.37, 7.46, 2.32], [8.89, 7.25, 4.37], [1.58, 2.67, 7.57], [1.45, 0.15, 8.51], [1.94, 2.17, 10.25], [6.26, 4.58, 2.25], [4.13, 5.64, 2.67], [3.64, 9.88, 7.92], [8.9, 0.95, 2.57], [0.27, 6.03, 3.99], [6.3, 2.25, 5.97], [0.94, 4.42, 9.67], [9.28, 10.42, 8.72], [9.1, 3.91, 10.16], [3.25, 10.46, 10.68], [3.63, 9.76, 2.45], [1.34, 6.75, 10.74], [2.1, 8.64, 9.45], [5.75, 9.27, 0.98], [6.3, 10.16, 3.07], [10.26, 8.78, 10.34], [4.75, 0.87, 1.67], [1.76, 3.66, 2.08], [3.41, 4.67, 0.54], [9.27, 7.49, 8.38], [5.58, 8.74, 6.8], [1.84, 9.05, 6.19], [7.92, 7.69, 10.66], [6.59, 5.83, 4.2], [5.34, 4.7, 9.32], [4.87, 3.94, 4.56], [0.01, 0.64, 4.32], [10.72, 10.15, 2.2], [10.03, 2.72, 6.18], [3.24, 5.14, 7.1], [0.77, 0.15, 10.72], [6.66, 8.28, 4.67], [0.07, 8.85, 4.52], [9.28, 0.7, 0.19], [7.53, 5.73, 9.16], [2.52, 4.85, 4.28], [3.29, 7.65, 7.48], [7.68, 3.7, 4.74], [6.71, 3.51, 0.03], [6.57, 10.68, 5.35], [8.73, 5.24, 3.1], [10.65, 0.45, 6.66], [8.47, 3.2, 1.72], [3.33, 6.19, 9.46], [2.41, 0.65, 6.3], [4.42, 2.51, 0.03], [8.52, 1.24, 4.85], [10.35, 7.06, 6.27], [5.67, 6.35, 0.52], [5.06, 7.85, 2.91]], "Si": [[0.16, 9.0, 7.81], [7.23, 8.35, 8.38], [9.94, 6.19, 10.12], [4.72, 0.64, 6.57], [2.11, 10.45, 4.17], [5.4, 0.44, 10.03], [5.3, 6.49, 7.84], [1.62, 8.94, 1.07], [8.3, 1.24, 7.15], [8.03, 5.52, 0.88], [9.49, 4.97, 5.46], [8.36, 9.53, 1.4], [1.77, 5.92, 2.06], [1.86, 6.67, 5.81], [3.26, 3.69, 8.99], [4.01, 3.1, 2.51]], "Ta": [[2.34, 7.88, 3.53], [10.15, 7.46, 1.96], [8.63, 9.34, 6.28], [10.4, 3.15, 3.6], [2.11, 1.18, 2.05], [6.48, 2.13, 3.19], [7.61, 6.45, 6.53], [10.26, 2.12, 8.85], [4.51, 6.69, 5.29], [4.92, 8.44, 9.57]]}}, "density": {"method": "The volume that VASP's r²SCAN gave after the learned potential's quench.", "known_error": "Against 31 measured amorphous metals it was 3% high on average, and its root-mean-square error in a change was 9%.", "g_per_cm3": 8.5}}